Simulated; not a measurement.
{"property": "formation energy and charge levels of a defect in a 2D semiconductor or insulator", "host": "monolayer PdSe₂ (pentagonal)", "formula": "PdSe2", "defect": "an adatom of Sb", "symbol": "Sb_ad", "series": ["Adatoms on monolayer PdSe₂, with what is put in changing", "Monolayers with Sb as an adatom, with the host changing"], "method": "Plane-wave PAW DFT in our DFT code, on a free-standing monolayer that repeats only in its plane, with no symmetry and no vibrations. r²SCAN+rVV10 made 133 rough relaxations in a cell of 48 sites at one k-point, from different sites, remade bonds, random moves and net spins, and from the lowest neutral shapes among 120 relaxations in the learned potential PET-MAD and in another. r²SCAN+rVV10 relaxed the lowest few at each charge in the main cell of 72 sites at Γ, and HSE06, which has no dispersion here, relaxed the lowest few of those, and each charge's shape at the next. r²SCAN+rVV10 also tried HSE06's lowest. rev-vdW-DF2 relaxed only r²SCAN+rVV10's lowest, or failing that HSE06's. Each of these three functionals has its own lattice, which is held. Forces were brought under 0.025 eV/Å. The charges from −2 to +2 were tried. The screened hybrid is a single point on HSE06's structure. It is r²SCAN with a share of exact exchange that follows the sheet's calculated screening, from 7% at short range to 100% at long range. Spin–orbit coupling is only in the values that name it, which are single points with any moment along the normal. Each listed charge's lowest state in the main cell was tested by our DFT code's search for lower electronic states. A charged cell is corrected to a lone defect by our own form of the dielectric-slab correction (after Komsa and others, Phys. Rev. X 4, 031044), with r²SCAN+rVV10's static polarisabilities and the far atoms' potentials.", "lab_check_and_known_error": "This kind missed its lab check for levels, sites and ionisation energies, and passed it for the type of doping. The levels were measured by tunnelling in Mo and W dichalcogenides on substrates, while these sheets are free, and are themselves uncertain by 0.1 to 0.35 eV. With spin–orbit shifts added, HSE06's one-electron levels missed 21 measured depths by 0.30 eV on average (14% of the gap, against a mark of 10%), mostly by being shallower, and ordered 87% of clearly different pairs rightly. Its charge transition levels missed 12 by 0.29 eV (15%), the screened hybrid's by 0.27 (14%), and both ordered only 55% rightly. HSE06 had the measured type of doping in 24 of 26 cases, and the site, shape or spin in 10 of 14, some of them measured on thicker crystals, and two hosts' ionisation energies missed by 3% on average. Before doubtful measurements were set aside those were 25 of 29, 10 of 15 and, for three hosts, 6%. No formation energy was checked against a measurement. In r²SCAN+rVV10, and mostly in Mo and W dichalcogenides, a cell about twice as large moved formation energies and levels by 0.02 eV on average (under 1% of the mean energy or gap), though a shallow carrier's can move by 0.2. In that functional VASP repeated 49 formation energies to 0.02 eV on average (0.7% of their mean size), and 99 levels to under 0.01 eV (0.3% of the gap). In 59 cases from across this kind, a search with three times the starts found an HSE06 state that was over 0.1 eV lower (4% of a typical gap) at 10 of 195 charges, by up to 0.85 eV, though at none in a Mo or W dichalcogenide.", "definitions": "A defect counts as named while its guests stay near their sites and no other atom leaves its own by most of a bond. Other defects of the same atoms, such as swaps, weren't searched in full. Charge transition levels are thermodynamic, between the lowest shapes and spins found at each charge, and include the weakly screened energy of charging a sheet in vacuum. Of the band gaps, only the screened hybrid's and G₀W₀'s have that energy too, so a level just beyond another method's edge (a negative depth) can be inside a free sheet's gap. The screened hybrid's depths can be a few tenths of an eV too large, as its gap is mostly wider than G₀W₀'s and lacks spin–orbit coupling. A substrate or a dielectric would narrow the gap, and make donors and acceptors shallower. A carrier spreads over the cell if its mean weight on the outer half of the atoms is over 60% of that on all. A charge that is only such a carrier isn't counted, and a method that doesn't hold a charge has no value for its levels. A defect that is positive at mid-gap acts as a donor, and one that is negative as an acceptor, while a neutral one may still be a deep trap. There two charges are given where a level lies within 0.1 eV, and a neutral defect's spread carrier counts as given up. The screening length is 2π times the in-plane polarisability. One-electron levels are Kohn–Sham eigenvalues above that method's valence band, aligned by the far atoms with no charge correction. They're among the ten bands on either side of the last filled one, less those that spread over the cell. Without spin or spin–orbit coupling each holds two electrons. HSE06's solid reservoirs have r²SCAN+rVV10's cells, which are scaled to its own minimum unless they hold layers, chains or molecules. In a limit that is rich in one of the host's elements, the monolayer sets the other's, and no further compound is considered. A method in which the monolayer is unstable against its elements has no such limits. Heights count from the bent sheet, and nearest atoms are in Å from the defect's middle, with z along the normal. Moments are Hirshfeld's. A small v is a vacancy.", "notes": ["HSE06 suits metals poorly, so its formation energies that rest on metallic Pd are less sure, though the levels don't rest on that. In HSE06, r²SCAN+rVV10 and rev-vdW-DF2 that metal has a cohesion of about 3.0, 4.4 and 4.0 eV an atom.", "Sb_ad(-1) bends or strains the whole cell, so its energy depends on the cell's size.", "In r²SCAN+rVV10 the level to the charge +2 lies well inside the valence band, and isn't listed.", "In r²SCAN+rVV10 the level to the charge -2 lies well inside the conduction band, and isn't listed."], "host_values": {"lattice_constants_Å": {"HSE06": [5.681, 5.846], "r²SCAN+rVV10": [5.642, 5.846], "rev-vdW-DF2": [5.678, 5.882]}, "bonds_in_HSE06_Å": {"Se–Se": [2.37], "Pd–Se": [2.43, 2.44]}, "band_gap_eV": {"HSE06": 2.21, "screened hybrid": 2.8, "r²SCAN+rVV10": 1.61, "rev-vdW-DF2": 1.39, "r²SCAN+rVV10 with spin–orbit coupling": 1.6, "G₀W₀ from r²SCAN, on HSE06's structure": 2.54}, "valence_band_from_the_vacuum_eV": {"HSE06": -5.97, "screened hybrid": -6.3, "r²SCAN+rVV10": -5.61, "rev-vdW-DF2": -5.6, "r²SCAN+rVV10 with spin–orbit coupling": -5.61}, "static_screening_length_in_r²SCAN+rVV10_Å": 28.5, "formation_energy_eV_per_formula_unit": {"HSE06": -1.3, "r²SCAN+rVV10": -0.51, "rev-vdW-DF2": -0.38}}, "formation_energy_when_neutral_eV": {"from solid Sb (R-3m)": {"HSE06": 1.07, "r²SCAN+rVV10": 0.89, "rev-vdW-DF2": 0.84}}, "energy_released_as_the_free_neutral_atom_joins_the_sheet_eV": {"HSE06": 1.42, "r²SCAN+rVV10": 1.9, "rev-vdW-DF2": 2.08}, "charge_with_the_Fermi_level_at_mid_gap": {"HSE06": "0", "screened hybrid": "0", "r²SCAN+rVV10": "0", "rev-vdW-DF2": "0"}, "charges_stable_within_the_gap": {"HSE06": [1, 0, -1], "screened hybrid": [1, 0, -1]}, "charge_transition_levels": [{"transition": "(+1/0)", "from_the_vacuum_eV": {"HSE06": -5.45, "screened hybrid": -5.46, "r²SCAN+rVV10": -5.35, "rev-vdW-DF2": -5.39, "r²SCAN+rVV10 with spin–orbit coupling": -5.35}, "above_the_valence_band_eV": {"HSE06": 0.53, "screened hybrid": 0.84, "r²SCAN+rVV10": 0.26, "rev-vdW-DF2": 0.2, "r²SCAN+rVV10 with spin–orbit coupling": 0.26}, "below_the_conduction_band_eV": {"HSE06": 1.68, "screened hybrid": 1.96, "r²SCAN+rVV10": 1.35, "rev-vdW-DF2": 1.19, "r²SCAN+rVV10 with spin–orbit coupling": 1.35}}, {"transition": "(0/-1)", "from_the_vacuum_eV": {"HSE06": -4.27, "screened hybrid": -4.29, "r²SCAN+rVV10": -4.27, "rev-vdW-DF2": -4.42, "r²SCAN+rVV10 with spin–orbit coupling": -4.27}, "above_the_valence_band_eV": {"HSE06": 1.7, "screened hybrid": 2.0, "r²SCAN+rVV10": 1.34, "rev-vdW-DF2": 1.18, "r²SCAN+rVV10 with spin–orbit coupling": 1.34}, "below_the_conduction_band_eV": {"HSE06": 0.51, "screened hybrid": 0.8, "r²SCAN+rVV10": 0.27, "rev-vdW-DF2": 0.21, "r²SCAN+rVV10 with spin–orbit coupling": 0.27}}], "agreement_of_the_methods": "HSE06, r²SCAN+rVV10 and rev-vdW-DF2 agree on the sign of the formation energy from the elements, and span 0.23 eV, or 21% of the largest. HSE06, screened hybrid, r²SCAN+rVV10 and rev-vdW-DF2 agree on its charge at mid-gap. From the vacuum, the 4 functionals' (+1/0) levels span 0.11 eV, or 5% of HSE06's gap. From the vacuum, the 4 functionals' (0/-1) levels span 0.15 eV, or 7% of HSE06's gap.", "states": [{"charge": 1, "method": "HSE06", "net_spin_μB": 0, "structure": "One Sb lies 0.65 Å beyond the sheet's outer plane of atoms, in line with a site of Se on the sheet's far side along the normal, with 2 Se at 2.54 Å and 2 Pd at 2.71 and 2.75 Å. Of the host's atoms, these have drawn apart: Se–Se from 2.37 to 3.71 Å. The sheet bends by 0.5 Å across the cell.", "Bader_charges_e": ["Sb +1.00"], "one_electron_levels_in_the_gap_eV": {"HSE06": ["1.16: empty, 35% on Se, 33% on Sb, 32% on Pd", "1.72: empty, 60% on Se, 38% on Pd", "1.90: empty, 58% on Se, 41% on Pd", "2.11: empty, 55% on Se, 41% on Pd"], "r²SCAN+rVV10 with spin–orbit coupling": ["0.71 (×2): empty", "1.16 (×2): empty", "1.32 (×2): empty", "1.51 (×2): empty"]}, "charge_correction_eV": 0.69, "nearest_atoms": ["Sb 0.00 0.00 1.52", "Se 0.09 -0.07 -1.02", "Se 1.80 -1.78 1.80", "Pd -2.11 -0.76 -0.01", "Pd 0.74 2.16 -0.03", "Se -2.78 1.54 0.55", "Se 2.98 1.48 0.94"]}, {"charge": 0, "method": "HSE06", "net_spin_μB": 1, "structure": "One Se lies 0.88 Å outwards and 0.63 Å sideways from a site of Se, with 2 Pd at 2.48 and 2.50 Å and 1 Sb at 2.55 Å. From it, that site's other neighbours are 1 Se at 3.57 Å. One Sb lies 1.03 Å beyond the sheet's outer plane of atoms, in line with a site of Se on the sheet's far side along the normal, with 2 Se at 2.55 and 2.59 Å and 2 Pd at 2.88 and 3.02 Å. The sheet bends by 0.4 Å across the cell.", "largest_moments_μB": ["Sb 0.52", "Pd 0.10", "Pd 0.08"], "Bader_charges_e": ["Se -0.41", "Sb +0.71"], "one_electron_levels_in_the_gap_eV": {"HSE06": ["0.71: up, filled, 42% on Sb, 31% on Se, 27% on Pd", "2.08: up, empty, 57% on Se, 39% on Pd", "1.77: down, empty, 38% on Se, 32% on Sb, 29% on Pd", "2.12: down, empty, 58% on Se, 40% on Pd"], "r²SCAN+rVV10 with spin–orbit coupling": ["0.04 (×2): filled", "0.66: filled", "1.20: empty", "1.45: empty", "1.48: empty", "1.57: empty"]}, "nearest_atoms": ["Se 0.91 -0.89 1.93", "Sb -0.91 0.89 1.95", "Se -0.84 0.86 -0.64", "Pd 2.65 0.14 0.49", "Pd -0.09 -2.79 0.67", "Pd -3.08 0.22 0.17", "Pd -0.25 3.14 0.05", "Se 2.15 -3.59 1.17", "Se -2.27 -2.04 -0.25", "Se 1.95 2.45 0.97", "Se 3.20 -2.08 -0.34", "Se -3.74 2.51 0.68"]}, {"charge": -1, "method": "HSE06", "net_spin_μB": 0, "structure": "One Se lies 1.04 Å outwards and 0.77 Å sideways from a site of Se, with 2 Pd at 2.48 Å and 1 Sb at 2.57 Å. From it, that site's other neighbours are 1 Se at 3.62 Å. One Sb lies 1.17 Å beyond the sheet's outer plane of atoms, with 3 Se at 2.57, 2.59 and 2.63 Å and 1 Pd at 2.98 Å. Of the host's atoms, these have drawn apart: Se–Se from 2.37 to 3.08 Å. The sheet bends by 0.6 Å across the cell.", "Bader_charges_e": ["Se -0.42", "Sb +0.82"], "one_electron_levels_in_the_gap_eV": {"HSE06": ["0.10: filled, 69% on Se, 31% on Pd", "0.88: filled, 70% on Se, 20% on Pd, 10% on Sb"], "r²SCAN+rVV10 with spin–orbit coupling": ["0.09 (×2): filled", "0.75 (×2): filled"]}, "charge_correction_eV": 0.68, "nearest_atoms": ["Se 0.66 -0.89 2.35", "Sb -0.78 1.23 2.32", "Se -1.11 0.94 -0.23", "Pd 2.31 0.24 0.89", "Pd -0.38 -2.68 0.96", "Se 1.41 2.47 1.56", "Pd -0.52 3.29 0.17", "Se 1.88 -3.49 1.34", "Se -2.55 -1.88 0.06", "Se 2.88 -1.90 -0.12", "Pd -3.39 0.37 0.38"]}], "lowest_neutral_shapes_of_the_search": [{"method": "r²SCAN+rVV10, roughly, in the small cell", "above_the_lowest_eV": 0.0, "net_spin_μB": 1, "structure": "One Se lies 0.86 Å outwards and 0.61 Å sideways from a site of Se, with 2 Pd at 2.50 Å and 1 Sb at 2.57 Å. From it, that site's other neighbours are 1 Se at 3.60 Å. One Sb lies 0.96 Å beyond the sheet's outer plane of atoms, in line with a site of Se on the sheet's far side along the normal, with 2 Se at 2.57 and 2.63 Å and 2 Pd at 2.79 and 2.90 Å. The sheet bends by 0.3 Å across the cell."}, {"method": "r²SCAN+rVV10, roughly, in the small cell", "above_the_lowest_eV": 0.38, "net_spin_μB": 1, "structure": "One Sb lies 0.50 Å beyond the sheet's outer plane of atoms, in a hollow, with 3 Se at 2.59, 2.65 and 2.83 Å and 2 Pd at 2.68 and 3.13 Å. Of the host's atoms, these have drawn apart: Pd–Se from 2.44 to 3.60 Å and Se–Se from 2.39 to 3.80 Å. The sheet bends by 0.7 Å across the cell."}, {"method": "r²SCAN+rVV10, roughly, in the small cell", "above_the_lowest_eV": 0.9, "net_spin_μB": 1, "structure": "One Se lies 1.70 Å inwards and 0.26 Å sideways from a site of Se, with 2 Pd at 2.39 Å and 1 Sb at 2.56 Å. One Se lies 1.02 Å outwards and 1.06 Å sideways from a site of Se, with 2 Pd at 2.52 and 2.58 Å and 1 Sb at 2.80 Å. One Sb lies 0.07 Å beyond the sheet's outer plane of atoms, in a hollow, with 3 Se at 2.56, 2.80 and 3.09 Å and 2 Pd at 2.65 and 2.70 Å. Those two sites are 2.39 Å apart. The sheet bends by 0.7 Å across the cell."}, {"method": "r²SCAN+rVV10, roughly, in the small cell", "above_the_lowest_eV": 0.96, "net_spin_μB": 1, "structure": "One Sb lies 1.76 Å beyond the sheet's outer plane of atoms, bridging two atoms, with 1 Se at 2.59 Å and 1 Pd at 2.63 Å. Of the host's atoms, these have drawn apart: Se–Se from 2.39 to 2.91 Å. The sheet bends by 0.3 Å across the cell."}], "run_times": ["r²SCAN+rVV10 single point in our DFT code (48 atoms): 26 s on 4 vCPUs (AMD EPYC).", "r²SCAN+rVV10 rough relaxations of the search, up to eight in turn, in our DFT code, 28 runs (49 atoms): 86 to 4,681 s each on 4 vCPUs (AMD EPYC, Intel Xeon).", "relaxations with a learned potential, and not DFT (49 atoms): 9 s on one shared H100.", "relaxations with the learned potential PET-MAD, and not DFT (49 atoms): 79 s on 16 vCPUs (Intel Xeon).", "r²SCAN+rVV10 single point in our DFT code, 5 runs (72 to 73 atoms): 30 to 70 s each on 16 vCPUs (AMD EPYC).", "r²SCAN+rVV10 relaxation in our DFT code, 12 runs (73 atoms): 77 to 742 s each on 16 vCPUs (AMD EPYC, Intel Xeon).", "HSE06 single point in our DFT code (72 atoms): 16 s on one H200.", "HSE06 relaxation in our DFT code, 8 runs (73 atoms): 13 to 31 s each on one H100.", "HSE06 search for a lower electronic state in our DFT code, 3 runs (73 atoms): 30 to 36 s each on one H100.", "r²SCAN+rVV10 search for a lower electronic state in our DFT code, 3 runs (73 atoms): 143 to 1,133 s each on 16 vCPUs (AMD EPYC, Intel Xeon).", "screened hybrid single point in our DFT code (72 atoms): 26 s on one H200.", "screened hybrid single point with a search for a lower electronic state in our DFT code, 3 runs (73 atoms): 34 to 71 s each on one H100.", "rev-vdW-DF2 single point in our DFT code (72 atoms): 23 s on 16 vCPUs (AMD EPYC).", "rev-vdW-DF2 relaxation with a search for a lower electronic state in our DFT code, 3 runs (73 atoms): 65 to 211 s each on 16 vCPUs (AMD EPYC, Intel Xeon).", "r²SCAN+rVV10 spin–orbit single point in our DFT code (72 atoms): 11 s on one H200.", "r²SCAN+rVV10 spin–orbit single point with a search for a lower electronic state in our DFT code, 3 runs (73 atoms): 17 to 27 s each on one H100."]}